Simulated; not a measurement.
{"formula": "C8H24InPSi2", "space_group": "P-1", "property": "refractive index and optical absorption", "method": {"name": "r²SCAN+rVV10 by independent particles, moved to HSE06's gap, without excitons, local fields, phonons or spin–orbit coupling", "program": "dft", "known_error": "In our tests on three crystals of molecules or rare-gas atoms the refractive index was 6 to 9% too high, partly because their relaxed cells are denser than the measured ones."}, "notes": ["The onsets rest on HSE06's gap, which is too narrow in such crystals, and leave out excitons, which lower a real edge and so take back much of that error, or reverse it. In our two tests, that gap lay 0.3 and 0.4 eV above the measured edge of absorption.", "The remaining notes are on the crystal's structure and ground state.", "In a crystal of molecules, the gap in r²SCAN+rVV10 was typically 35 to 45% narrower than by G₀W₀ in our tests."], "structure": {"cell": {"a": 9.098, "b": 9.261, "c": 9.454, "alpha": 77.65, "beta": 83.03, "gamma": 65.6}, "sites": [["In", "2i", 0.0471, 0.1569, 0.0701], ["Si", "2i", 0.1862, 0.1203, 0.6519], ["Si", "2i", 0.2479, 0.6872, 0.2508], ["C", "2i", 0.117, 0.1587, 0.4632], ["C", "2i", 0.133, 0.6214, 0.8672], ["C", "2i", 0.2502, 0.2833, 0.6695], ["C", "2i", 0.2258, 0.4902, 0.2926], ["C", "2i", 0.2993, 0.1178, 0.0788], ["C", "2i", 0.318, 0.7205, 0.4147], ["C", "2i", 0.3619, 0.9213, 0.6902], ["C", "2i", 0.4003, 0.6863, 0.0991], ["P", "2i", 0.0103, 0.887, 0.1809], ["H", "2i", 0.0187, 0.2774, 0.4371], ["H", "2i", 0.0757, 0.0687, 0.4462], ["H", "2i", 0.0681, 0.557, 0.837], ["H", "2i", 0.1516, 0.4025, 0.6496], ["H", "2i", 0.2099, 0.5437, 0.9565], ["H", "2i", 0.1464, 0.4838, 0.3879], ["H", "2i", 0.1759, 0.4708, 0.2024], ["H", "2i", 0.2165, 0.1569, 0.3849], ["H", "2i", 0.2352, 0.7193, 0.5083], ["H", "2i", 0.21, 0.6438, 0.7748], ["H", "2i", 0.2934, 0.2656, 0.7773], ["H", "2i", 0.3067, 0.2327, 0.078], ["H", "2i", 0.3529, 0.0348, 0.1774], ["H", "2i", 0.3303, 0.8357, 0.3941], ["H", "2i", 0.3309, 0.8214, 0.6821], ["H", "2i", 0.3483, 0.284, 0.5903], ["H", "2i", 0.3435, 0.3901, 0.3146], ["H", "2i", 0.3701, 0.068, -0.0139], ["H", "2i", 0.3657, 0.6699, -0.001], ["H", "2i", 0.4059, 0.8996, 0.7984], ["H", "2i", 0.4192, 0.7981, 0.0768], ["H", "2i", 0.4366, 0.6253, 0.4433], ["H", "2i", 0.4619, 0.9193, 0.6122], ["H", "2i", 0.4838, 0.4127, 0.8703]], "relaxed_in": "r²SCAN+rVV10", "starting_structure": "a calculated one from the Materials Project"}, "values": {"refractive_index_at_long_wavelengths": 1.73, "electronic_permittivity": 2.99, "refractive_index_at_589_nm": 1.76, "refractive_index_at_589_nm_by_polarisation": {"at 35° from c": 1.76, "at 50° from a": 1.76, "at 52° from a": 1.77}, "birefringence_at_long_wavelengths": 0.013, "birefringence_at_589_nm": 0.014, "abbe_number": 30, "onset_of_direct_absorption_at_1_per_μm_eV": 5.1, "onset_above_band_gap_eV": 0.07, "onset_of_direct_absorption_at_10_per_μm_eV": 5.62, "direct_absorption_at_589_nm_per_μm": 0, "efficiency_of_an_ideal_solar_cell_0.5_μm_thick_by_direct_absorption_percent": 0.0}, "ground_state": {"method": "r²SCAN+rVV10", "program": "dft", "energy_above_hull_meV_per_atom": 72, "magnetic_order": "none"}, "notes_on_the_results": {"notes": ["Every transition is moved up by 0.76 eV, which makes the least direct gap 5.05 eV, as in HSE06. That is also its band gap, to within 0.02 eV.", "The transition across r²SCAN+rVV10's least direct gap, at Γ, is allowed: its Kane energy 2|p|²/m is 1.37 eV, as a mean over polarisations.", "Some polarisation reaches 1 per μm at 5.05 eV, and at 5.56 eV all of them do, a spread of 0.51 eV. The first polarisation lies at 35° from b and the last at 41° from c, 88° apart.", "Up to 12 eV, the mean ε₂, smoothed by 0.1 eV, has peaks of 3.2 at 5.8 eV, 4.6 at 6.8 eV and 3.5 at 8.0 eV."]}, "run_times": {"this_property": ["HSE06 single point with band energies (72 atoms, 8 k-points, bands at 5 k-points): 54 s on 32 vCPUs (Intel Xeon).", "r²SCAN+rVV10 single point with independent-particle optics (72 atoms, 3×3×3 k-mesh, 254 bands, k·p interpolation between the k-points): 95 s on 16 vCPUs (Intel Xeon).", "r²SCAN+rVV10 single point with independent-particle optics (72 atoms, 3×3×3 k-mesh, 1 k-point for the optics, 108 empty bands): 52 s on 16 vCPUs (Intel Xeon).", "Together these used 68 vCPU-minutes."]}}